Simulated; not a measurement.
{"reaction": "BMe2(NEtMe) → BMe2(NHMe) + C2H4", "what": "Loss of an alkene from NEtMe in (ethylmethylamino)dimethylborane, in the gas", "ligands": {"Me": "methyl", "NEtMe": "ethylmethylamido", "NHMe": "methylamido"}, "about": "Each species is calculated as one uncharged molecule in vacuum, in its lowest form found, whatever its form in a real solid, liquid or vapour. Molecules are chosen to fill series, and some have never been made.", "series": ["Loss of an alkene from NEtMe in MMe2(NEtMe), in the gas", "Loss of an alkene from X in BMe2X, in the gas", "Loss of an alkene from NEtMe in B(NEtMe)Z2, in the gas"], "method": {"program": "The DFT code, in Gaussian basis sets, with all electrons and scalar relativity (X2C).", "structures": "Shapes, conformers and spins were searched with the learned potential OrbMol-v2. The lowest few of each spin were then relaxed in PBE0-D3(BJ), which also gave the harmonic vibrations. That used x2c-TZVPPall on C and H, and the energies' basis on other atoms.", "energies": "Single points on those structures, each with a search for lower electronic states, in x2c-TZVPPall (quadruple zeta from K on) with added diffuse functions, and with no counterpoise correction. Open shells are unrestricted, and so is a singlet where that lowers it. Each species has the spin that is lowest in ωB97M-V, which is the main method. ωB97M(2) is a double hybrid.", "CCSD(T)": "On restricted Hartree–Fock orbitals, in x2c-TZVPPall, plus MP2's change on going to x2c-QZVPPall with added diffuse functions. Hf to Hg instead have cc-pwCVTZ-PP and cc-pwCVQZ-PP, with core potentials. The valence is correlated, with any shells just under it, and the rest is frozen. It isn't extrapolated to a complete basis.", "thermal_terms": "An ideal gas at 1 bar, of rigid rotors with PBE0-D3(BJ)'s unscaled harmonic vibrations. The entropy of modes under about 100 cm⁻¹ is damped by Grimme's formula. Only one conformer counts, so entropies and free energies of floppy molecules are rough. All the methods share these terms, and the spin–orbit shift.", "charges_and_bond_orders": "Intrinsic charges and spin populations come from the DFT code's own form of intrinsic atomic orbitals, and bond orders are Wiberg–Mayer indices in similar orbitals.", "spin_orbit_coupling": "Only degenerate radicals' first-order lowering is counted, from their PBE0 orbitals, or for a free atom from the DFT code's built-in PBE atom."}, "check_against_measurements": "This kind of step is unchecked, as the check had no such case. On 16 measured enthalpies of reductive elimination (of H2, CH4, SiH4 or a halogen, mostly from groups 13 and 14), ωB97M-V is off by a mean of 11 kJ/mol (3.7%), and passes the marks that were set beforehand.", "check_of_the_search": "Of 139 random reactions that were searched again, with 2.5 times the effort and other random starts, 0 of 263 species and 2 of 32 saddles came out over 4 kJ/mol lower. The largest fall in a barrier was 41 kJ/mol (13%). The reaction enthalpies moved by a mean of 0.1 kJ/mol (0.04%). That leaves out 1 whose repeat hadn't ended.", "products_less_reactants": {"enthalpy_at_298_K_kJ_per_mol": {"ωB97M-V": 73.4, "PBE0-D3(BJ)": 85.6, "r²SCAN-D4": 77.0, "ωB97M(2)": 76.3, "CCSD(T)": 71.8}, "agreement": "The 5 values agree on its sign. They span 14 kJ/mol, or 19% of ωB97M-V's.", "its_parts_kJ_per_mol": {"ωB97M-V electronic energy": 83.9, "spin–orbit shift": 0.0, "PBE0-D3(BJ) zero-point energy": -14.4, "heating to 298 K": 3.9}, "PBE0-D3(BJ)_entropy_at_298_K_J_per_mol_K": 162, "ωB97M-V_Gibbs_energy_at_1_bar_kJ_per_mol": {"298 K": 25, "500 K": -8, "700 K": -42}, "D3(BJ)_dispersion's_part_of_PBE0's_value_kJ_per_mol": 12.0}, "barrier": {"path": "One step, in the reactant's spin, in which a hydrogen moves from the alkyl group's second carbon to the ligand's donor atom, whose bond to that group breaks. No other mechanism was searched, and one may be faster.", "search": "It's the lowest found in 24 tries with the learned potential OrbMol-v2, refined in PBE0-D3(BJ). It was followed downhill to both sides in PBE0-D3(BJ) too.", "check_against_measurements": "This kind of step is unchecked, as the check had no such case. A check on 9 measured activation energies (of β-hydride elimination from alkyls of B, Al and Ga, and of the decay of SiH4, Si2H6 and GeH4) missed its marks, as only 5 gave a saddle in PBE0. With ωB97M-V added for such saddles, 9 of the same cases give one, and ωB97M-V is off by a mean of 10 kJ/mol (6.3%), and most on Si2H6, whose saddle lies under its products. Its changes between like molecules are 83% off, and too few are clear for a verdict.", "from_the_separate_reactants_to_the_saddle_without_tunnelling": {"enthalpy_at_298_K_kJ_per_mol": {"ωB97M-V": 338.4, "PBE0-D3(BJ)": 336.7, "r²SCAN-D4": 328.7, "ωB97M(2)": 343.5, "CCSD(T)": 343.6}, "agreement": "The 5 values agree on its sign. They span 15 kJ/mol, or 4% of ωB97M-V's.", "its_parts_kJ_per_mol": {"ωB97M-V electronic energy": 358.5, "spin–orbit shift": 0.0, "PBE0-D3(BJ) zero-point energy": -20.3, "heating to 298 K": 0.1}, "PBE0-D3(BJ)_entropy_at_298_K_J_per_mol_K": -2, "ωB97M-V_Gibbs_energy_at_1_bar_kJ_per_mol": {"298 K": 339, "500 K": 339, "700 K": 338}, "D3(BJ)_dispersion's_part_of_PBE0's_value_kJ_per_mol": -1.8}, "saddle_in_PBE0-D3(BJ)": {"imaginary_wavenumber_cm⁻¹": 998, "breaking": [{"bond": "C–H", "length_Å": 1.786, "order": 0.23}, {"bond": "N–C", "length_Å": 1.653, "order": 0.71}], "forming": [{"bond": "N–H", "length_Å": 1.113, "order": 0.58}], "moving_hydrogen's_intrinsic_charge_e": 0.32, "centre's_intrinsic_charge_e": 0.45, "atoms_Å": "B 0.000 0.000 0.000; C -0.704 -0.371 -1.343; H -1.790 -0.347 -1.175; H -0.494 0.337 -2.145; H -0.482 -1.383 -1.690; C 0.622 1.406 0.253; H 0.024 2.190 -0.218; H 0.785 1.650 1.303; H 1.598 1.442 -0.250; C 0.955 -0.415 3.298; C 1.412 -0.985 2.033; N 0.040 -0.985 1.110; C -0.525 -2.320 0.945; H -0.324 -0.524 2.055; H 1.333 0.578 3.526; H 0.999 -1.083 4.153; H 2.131 -0.422 1.437; H 1.684 -2.042 2.030; H -0.585 -2.791 1.928; H -1.526 -2.273 0.516; H 0.106 -2.927 0.296"}}, "rates": {"method": "Transition-state theory for this one path, with no tunnelling or recrossing. It's capped where the step or its reverse would outrun the collisions of hard spheres 5 Å across. It's the forward rate alone, in the high-pressure limit, so a small molecule at a reactor's pressure can be far slower, and a surface far faster. The rates aren't checked against measurements, and an error of 10 kJ/mol changes one 8-fold at 300 °C. The methods share their entropies, whose error can be tenfold too, and isn't in the spread.", "200 °C": {"log10_of_the_rate_per_s": {"ωB97M-V": -24.4, "PBE0-D3(BJ)": -24.2, "r²SCAN-D4": -23.3, "ωB97M(2)": -25.0, "CCSD(T)": -25.0}, "spread_across_methods_in_powers_of_ten": 1.6, "in_ωB97M-V": {"set_by": "the saddle", "ΔH_kJ_per_mol": 339, "log10_of_the_prefactor_of_exp(−ΔH/RT)_per_s": 13.1}}, "300 °C": {"log10_of_the_rate_per_s": {"ωB97M-V": -17.8, "PBE0-D3(BJ)": -17.6, "r²SCAN-D4": -16.9, "ωB97M(2)": -18.2, "CCSD(T)": -18.2}, "spread_across_methods_in_powers_of_ten": 1.4, "in_ωB97M-V": {"set_by": "the saddle", "ΔH_kJ_per_mol": 340, "log10_of_the_prefactor_of_exp(−ΔH/RT)_per_s": 13.2}}, "400 °C": {"log10_of_the_rate_per_s": {"ωB97M-V": -13.1, "PBE0-D3(BJ)": -12.9, "r²SCAN-D4": -12.3, "ωB97M(2)": -13.5, "CCSD(T)": -13.5}, "spread_across_methods_in_powers_of_ten": 1.2, "in_ωB97M-V": {"set_by": "the saddle", "ΔH_kJ_per_mol": 340, "log10_of_the_prefactor_of_exp(−ΔH/RT)_per_s": 13.3}}}, "species": [{"species": "BMe2(NEtMe)", "name": "(ethylmethylamino)dimethylborane", "formula": "C5H14BN", "spin": "singlet", "starts_relaxed": {"by the learned potential": 32, "by DFT, until clearly higher": 1}, "in_PBE0-D3(BJ)": {"bonds_to_the_centre": [{"ligand": "Me", "count": 2, "distances_Å": {"B–C": 1.586}, "bond_order": 0.99, "relaxed_force_constant_N_per_m": 351, "ligand's_intrinsic_charge_e": -0.16}, {"ligand": "NEtMe", "count": 1, "distances_Å": {"B–N": 1.405}, "bond_order": 1.34, "relaxed_force_constant_N_per_m": 613, "ligand's_intrinsic_charge_e": -0.01}], "angles_degrees": {"C–B–C": [118], "C–B–N": [120, 122]}, "centre's_charge_e": {"intrinsic": 0.32, "Bader": 2.05}, "dipole_moment_D": 1.27, "highest_filled_level_eV": -6.87, "orbital_gap_eV": 6.67, "zero_point_energy_kJ_per_mol": 498.1, "entropy_at_298_K_J_per_mol_K": 405, "strongest_harmonic_infrared_bands_[cm⁻¹,km/mol]": [[1340, 107], [1440, 65], [1544, 151], [3033, 68], [3132, 89]], "atoms_Å": "B 0.000 0.000 0.000; C -1.022 -0.270 -1.182; H -2.048 -0.354 -0.806; H -1.019 0.541 -1.912; H -0.815 -1.199 -1.723; C 0.686 1.421 0.073; H -0.074 2.199 -0.048; H 1.251 1.651 0.977; H 1.362 1.544 -0.781; C 0.539 -0.398 3.340; C 1.204 -0.843 2.048; N 0.272 -1.002 0.946; C -0.379 -2.292 0.950; H 0.080 0.584 3.212; H 1.269 -0.333 4.150; H -0.241 -1.095 3.649; H 1.973 -0.125 1.765; H 1.717 -1.798 2.206; H -0.890 -2.477 1.900; H -1.120 -2.352 0.158; H 0.348 -3.100 0.805"}}, {"species": "BMe2(NHMe)", "name": "dimethyl(methylamino)borane", "formula": "C3H10BN", "spin": "singlet", "starts_relaxed": {"by the learned potential": 24, "by DFT, until clearly higher": 1}, "in_PBE0-D3(BJ)": {"bonds_to_the_centre": [{"ligand": "Me", "count": 2, "distances_Å": {"B–C": 1.582}, "bond_order": 0.99, "relaxed_force_constant_N_per_m": 358, "ligand's_intrinsic_charge_e": -0.16}, {"ligand": "NHMe", "count": 1, "distances_Å": {"B–N": 1.399}, "bond_order": 1.36, "relaxed_force_constant_N_per_m": 633, "ligand's_intrinsic_charge_e": -0.03}], "angles_degrees": {"C–B–C": [121], "C–B–N": [119, 120]}, "centre's_charge_e": {"intrinsic": 0.34, "Bader": 2.06}, "dipole_moment_D": 1.31, "highest_filled_level_eV": -7.33, "orbital_gap_eV": 7.12, "zero_point_energy_kJ_per_mol": 349.6, "entropy_at_298_K_J_per_mol_K": 348, "strongest_harmonic_infrared_bands_[cm⁻¹,km/mol]": [[633, 56], [1335, 72], [1368, 101], [1564, 146], [3028, 88]], "atoms_Å": "B 0.000 0.000 0.000; C -0.116 -0.098 1.575; H -0.922 -0.774 1.880; H 0.804 -0.460 2.036; H -0.346 0.873 2.025; C 1.334 -0.401 -0.740; H 2.171 0.201 -0.370; H 1.300 -0.293 -1.827; H 1.597 -1.439 -0.515; C -2.386 0.860 -0.306; N -1.084 0.445 -0.765; H -3.181 0.233 -0.722; H -2.601 1.898 -0.578; H -2.435 0.783 0.778; H -0.970 0.493 -1.764"}}, {"species": "C2H4", "name": "ethylene", "formula": "C2H4", "smiles": "C=C", "spin": "singlet"}], "run_times": ["search over shapes, conformers and spins, with the learned potential OrbMol-v2, 3 runs (6 to 21 atoms): 14 to 96 s each on 4 vCPUs (AMD EPYC).", "PBE0-D3(BJ) relaxations and vibrations, in the DFT code (21 atoms): 39 s on 8 vCPUs (AMD EPYC).", "single points in four functionals, with PBE0's charges and bond orders, in the DFT code, 2 runs (21 atoms): 60 to 111 s each on 8 vCPUs (AMD EPYC).", "PBE0-D3(BJ) relaxations and vibrations, in the DFT code, 2 runs (6 to 15 atoms): 10 to 81 s each on 4 vCPUs (AMD EPYC).", "single points in four functionals, with PBE0's charges and bond orders, in the DFT code, 2 runs (6 to 15 atoms): 17 to 69 s each on 4 vCPUs (AMD EPYC).", "CCSD(T) in a triple-zeta basis, and MP2 in a quadruple-zeta one, in the DFT code, 3 runs (15 to 21 atoms): 44 to 330 s each on 16 vCPUs (AMD EPYC).", "CCSD(T) in a triple-zeta basis, and MP2 in a quadruple-zeta one, in the DFT code (6 atoms): 5 s on 4 vCPUs (AMD EPYC).", "search for the saddle point, with the learned potential OrbMol-v2 (21 atoms): 413 s on 4 vCPUs (AMD EPYC).", "PBE0-D3(BJ) saddle search and vibrations, in the DFT code (21 atoms): 173 s on 8 vCPUs (AMD EPYC)."]}